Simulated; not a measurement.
{"formula": "Ce3ONSe2", "space_group": "C2/m", "property": "orbital make-up of the electronic states", "method": {"name": "r²SCAN, with Löwdin's projections of the states", "program": "our DFT code", "known_error": "In our tests on 61 crystals, our DFT code and VASP agreed within 0.05 eV on a centre and 1 point on a share nine times in ten, but another choice of orbitals often changes a share by 10 to 60% of itself, and typically moves a centre by 0.1 eV, or by 0.3 for an early metal's d and 0.7 for a metal's p."}, "notes": ["Our DFT code projects the states on free atoms' orbitals, made orthogonal by Löwdin's method, and our own script averages over energy, so counts and shares are approximate.", "A shell's centre is the mean energy of the middle 80% of its filled states, over all its element's atoms, and its marks are the means around their 10% and 90% points. Its count includes its share of the bonds, so a formally empty shell has one too.", "What a shell has below the lowest energy that is counted, as in the 2s bands of N, O and F, is left out, so its count can be short.", "Energies are from the valence-band top, and states are counted down to −12 eV. A shell may have gaps between its marks, so its centre is a mean and needn't be a level. Weight in a distant band can pull a mark far out, and the centre too.", "The shares of the highest filled and the lowest empty state are means over any states that are degenerate with them. Those within 0.3 eV can differ, since a flatter band nearby can outweigh that state.", "The rest of the states lies in shells that aren't named, such as most elements' outer s, or in no orbital, as between the atoms. Most metals' empty p shells aren't projected on, so their neighbours' counts and shares take in part of that weight.", "The d shell of Ce is wide enough to take in part of the neighbours' states, so its weight in the filled states can be too high.", "These states are calculated without spin–orbit coupling, which would split Ce 4f and Se 4p.", "The remaining notes are on the crystal's structure and ground state.", "r²SCAN leaves the 4f electron of trivalent Ce at the Fermi level, which can make an insulator a metal. A partly filled 4f shell has several states in r²SCAN, and a calculation can end in one that is up to 0.1 eV per atom above the lowest.", "Beside the open 4f shell of trivalent Ce, Eu or Yb, the gap in r²SCAN usually opens at the 4f levels, and was 4 to 8 times too narrow in our tests on five oxides.", "r²SCAN can choose the wrong magnetic order, or give one to a crystal that really has none."], "caution": "The crystal's structure or ground state is in some doubt; see the notes after the results.", "values": {"filled_shells": {"Ce 5d": {"electrons_per_atom": 1.4, "centre_eV": -3.99, "lower_mark_eV": -5.2, "upper_mark_eV": -2.7}, "Ce 4f": {"electrons_per_atom": 1.2, "centre_eV": -0.63, "lower_mark_eV": -3.3, "upper_mark_eV": -0.1}, "O 2p": {"electrons_per_atom": 4.7, "centre_eV": -4.87, "lower_mark_eV": -5.4, "upper_mark_eV": -3.6}, "N 2p": {"electrons_per_atom": 3.8, "centre_eV": -3.08, "lower_mark_eV": -4.2, "upper_mark_eV": -2.4}, "Se 4p": {"electrons_per_atom": 4.6, "centre_eV": -3.65, "lower_mark_eV": -4.7, "upper_mark_eV": -2.6}}, "shares_within_0.3_eV_of_the_valence_band_top_percent": {"Ce 4f": 94, "Ce 5d": 4, "Se 4p": 1, "the rest": 1}, "shares_within_0.3_eV_of_the_conduction_band_bottom_percent": {"Ce 4f": 56, "Ce 5d": 37, "Se 4p": 2, "N 2p": 1, "O 2p": 1, "the rest": 3}, "shares_of_the_highest_filled_state_percent": {"Ce 4f": 95, "Ce 5d": 3, "O 2p": 1, "Se 4p": 1}, "shares_of_the_lowest_empty_state_percent": {"Ce 4f": 80, "Ce 5d": 16, "N 2p": 2, "O 2p": 1, "the rest": 1}, "other_spins_edge_below_the_valence_band_top_eV": 2.05, "other_spins_edge_above_the_conduction_band_bottom_eV": 0.1, "top_and_bottom_have_opposite_spins": false}, "structure": {"cell": {"a": 15.909, "b": 4.089, "c": 9.806, "beta": 91.86}, "sites": [["Ce", "4i", 0.0222, 0, 0.2779], ["Ce", "4i", 0.2116, 0, 0.6729], ["Ce", "4i", 0.3869, 0, 0.0437], ["O", "4i", 0.4764, 0, 0.8506], ["N", "4i", 0.1098, 0, 0.8215], ["Se", "4i", 0.2015, 0, 0.1581], ["Se", "4i", 0.384, 0, 0.4981]], "relaxed_in": "r²SCAN", "starting_structure": "a guess, made by putting other elements into another crystal's structure, and relaxing or resizing it with learned potentials"}, "ground_state": {"method": "r²SCAN", "program": "our DFT code", "energy_above_hull_meV_per_atom": 2, "magnetic_order": "ferromagnetic", "kind_of_order_is_decided_in_this_method": false}, "notes_on_the_results": {"notes": ["The remaining notes are on the crystal's structure and ground state.", "One structure of this formula that might lie lower, Ce₃ONSe₂ (from the Materials Project, space group Cm, with 21 atoms in its primitive cell), went uncalculated, so the energy above the hull may be too low.", "The magnetic order is undecided, since an order that lay near or below parallel spins in rougher runs has no final run on this structure.", "A distortion to a lower symmetry shifts atoms by up to 0.01 Å, which is averaged out in the structure that is given."]}, "run_times": {"this_property": ["Our DFT code, r²SCAN single point with density of states, with its SCF unconverged (28 atoms, 48 k-points, 294-point k-mesh for the density of states, spin-polarised): 11 min on 16 vCPUs (Intel Xeon).", "Our DFT code, r²SCAN single point with density of states (28 atoms, 48 k-points, 294-point k-mesh for the density of states, spin-polarised): 30 min on 32 vCPUs (Intel Xeon).", "Together these used 19 vCPU-hours."]}}